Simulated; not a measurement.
{"formula": "CaLa2GaN", "space_group": "P4/mmm", "property": "plasma frequency and Fermi velocity", "method": {"name": "r²SCAN+rVV10", "program": "The DFT code and BoltzTraP2 26.3.1", "known_error": "In our tests on 28 metals, its plasma frequencies missed the measured ones by 13% in the median and were mostly too high, most of all in the magnets Fe and FeSn, at 1.7 and 2.6 times the measured."}, "notes": ["BoltzTraP2 interpolated the bands from 1000 irreducible k-points. The sums over the Fermi surface are at 300 K, without spin–orbit coupling. The plasma frequency is Drude's, unscreened. All electrons are taken to have one mean free path λ, which isn't calculated. Correlations that make electrons heavier are left out."], "values": {"plasma_frequency_eV": 1.96, "rms_fermi_velocity_1e5_m_per_s": 3.4, "resistivity_times_mean_free_path_1e-16_ohm_m2": 46.7, "lowest_plasma_frequency_eV": 1.89, "highest_plasma_frequency_eV": 1.99, "resistivity_times_mean_free_path_along_best_axis_1e-16_ohm_m2": 45.5, "resistivity_times_mean_free_path_along_worst_axis_1e-16_ohm_m2": 49.4}, "structure": {"cell": {"a": 5.063, "c": 4.819}, "sites": [["Ca", "1a", 0, 0, 0], ["La", "2e", 0, 0.5, 0.5], ["Ga", "1c", 0.5, 0.5, 0], ["N", "1b", 0, 0, 0.5]], "relaxed_in": "r²SCAN+rVV10", "starting_structure": "a calculated one from the Alexandria database"}, "ground_state": {"method": "r²SCAN+rVV10", "program": "dft", "energy_above_hull_meV_per_atom": 0, "magnetic_order": "none"}, "notes_on_the_results": {"notes": ["The plasma frequency is 1.99 eV in the ab plane and 1.89 along c, with a root mean square of 1.96. On their own k-mesh, these sums have 0.31 states per eV and atom at the Fermi level.", "The resistivity times λ is 45.5 × 10⁻¹⁶ Ω m² in the ab plane and 49.4 along c, with a harmonic mean of 46.7."]}, "run_times": {"this_property": ["r²SCAN+rVV10 single point with band energies, 2 runs (5 atoms, 360 k-points): 12 s (bands at 70 k-points) and 12 s (bands at 165 k-points) on 4 vCPUs (AMD EPYC).", "r²SCAN+rVV10 single point with band energies, 5 runs (5 atoms, 360 k-points): from 9 s (bands at 392 k-points) to 21 s (bands at 320 k-points) on 16 vCPUs, summing to 68 s.", "BoltzTraP2, band interpolation and Boltzmann transport, 4 runs (5 atoms, 5 bands): from 3 s (70 irreducible k-points) to 8 s (1,000 irreducible k-points) on 4 vCPUs (Intel Xeon), summing to 18 s.", "Together these used 21 vCPU-minutes."]}}